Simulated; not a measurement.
{"series": "one dangling bond's passivants (at H175, a dangling bond on N, backed by three Ga) in a stack of SiO₂ on the polar faces of GaN, by the passivant", "what_changes": "the passivant", "about": "These values are gathered from the members' own records, and the series may have further members that aren't given here. A pair of members is compared in the methods that have both. The methods disagree on it if two put it in opposite orders, each by more than any stated margin, and it's otherwise too close to tell if one is within that margin. Signs are counted likewise. A percentage is null where the mean size is within the margin. Agreement between methods doesn't show that they're right.", "quantities": [{"quantity": "the binding energy against the free atoms or radicals, in eV, with the Fermi level at mid-gap in GaN", "methods_and_checks": ["Plane-wave PAW DFT, with waves that fade out about a cutoff of 510 eV and end at 561, the one k-point (¼, ¼, ¼) and 0.01 eV of Gaussian smearing. The meta-GGA r²SCAN and the screened hybrid HSE06 each relaxed all the atoms, at a fixed lattice. The learned potential PET-MAD proposed the forms. Each defect is in its lowest held charge, and a group such as OH is whole unless a note says otherwise. A layer's band edges are calculated apart, in the same functional on a k-mesh, and lined up by the potential at its inner atoms. They are the bulk material's, and lack a thin layer's confinement, though a monolayer's are those of the lone sheet. A crystal's have r²SCAN's shift from spin–orbit coupling, which nothing else has, and a glass's lie in the tails of its bands. Against 10 measured activation energies of H₂'s reaction with dangling bonds and of the H's loss, with zero-point terms, HSE06 was 0.35 eV off on average (16% of their size). That missed our marks, but beat predicting no change between like cases. The others' mean misses were: HISS 0.36 eV (17%), r²SCAN 0.39 eV (18%). At the Si and Ge of a channel, its barriers counted from H₂ in the gas were on average 0.33 eV too low (21%), and its energies to free an H atom 0.48 eV too high (18%). Some of the measured barriers count from H₂ dissolved in the oxide, which could move that first error by 0.1 eV (6%) either way. Those are all in Si, SiGe, SiC or SiO₂, and no other material's, passivant's or step's energy was checked. r²SCAN's anharmonic X–H stretches were on average 2.6% from 12 measured ones, some of them on free surfaces. That failed our check, as it did no better between like cases than predicting no change. Against 10 measured levels of dangling bonds at Si and SiC under SiO₂, HSE06 was 0.58 eV off on average (28% of the gap). That failed our check, as it did no better between like cases than predicting no change. On Si its +1/0 levels were on average 0.31 eV too low (28%), and its 0/−1 levels 0.13 eV too high (12%). On SiC those of a C adatom over a second-layer C, which may not be the measured centre, were 2.01 eV too high (62%). On the hollow site, which was tried afterwards, its +1/0 level was 0.43 eV too low (13%), and its 0/−1 level 0.92 eV too high (28%). Against 46 measured levels of main-group defects in bulk crystals, placed in the middle of such stacks' channels, HSE06 gave a value for 43, and was 0.13 eV off on average (7% of the gap). That missed our marks, but beat predicting no change between like cases. Against 24 measured levels of transition metals placed likewise, HSE06 was 0.18 eV off on average (13% of the gap). That passed our check. Against 9 measured levels in insulators, which are less surely assigned, HSE06 gave a value for 7, and was 0.54 eV off on average (8% of the insulator's calculated gap), mostly too low. That missed our marks, but beat predicting no change between like cases. Against 36 measured valence offsets at insulators, HSE06 was 0.73 eV off on average (36% of their size), mostly too low. That missed our marks, but beat predicting no change between like cases. HSE06's isotropic hyperfine couplings were a median of 22% from 9 measured ones. That missed our marks, but beat predicting no change between like cases. For SiO₂ on the polar faces of GaN, the HSE06 barrier for holes from GaN into amorphous SiO₂, at its (0001) face, is 1.16 eV (53%) under the median of 4 laboratories' measurements, which span 1.4 eV. For SiO₂ on the polar faces of GaN, the HSE06 barrier for holes from GaN into amorphous SiO₂, at its (000-1) face, is 1.60 eV (60%) under the median of 2 laboratories' measurements, which span 1.1 eV. For SiO₂ on the polar faces of GaN, the HSE06 barrier for electrons from GaN into amorphous SiO₂, at its (0001) face, is 0.31 eV (11%) over one laboratory's measurement. For SiO₂ on the polar faces of GaN, the HSE06 barrier for electrons from GaN into amorphous SiO₂, at its (000-1) face, is 1.10 eV (52%) over one laboratory's measurement."], "members": [{"member": "F", "note": "The stack was built round an H atom at this site, so a larger passivant may have less room than one that was there as the insulator grew. In HSE06's charge −1 the passivant has left the defect's own atoms, and bonds to Ga18 and Si209. In HSE06's charge −2 the passivant has left the defect's own atoms, and bonds to Si209. With the passivant: In HSE06's charge −1 and −2 every held start rebonded, so that the defect left the site at which it was made, or spread into the glass. A level to a charge that stayed includes that rearrangement, which needn't be undone when the carrier returns.", "HSE06": 2.22, "HISS": 2.13, "r²SCAN": 2.23}, {"member": "H", "HSE06": 5.0, "HISS": 5.03, "r²SCAN": 4.84}], "agreement": {"margin": 0.05, "all methods": {"on_each_member's_sign": {"agree": 2, "disagree": 0}, "on_each_pair's_order": {"agree": 1, "disagree": 0}}, "HISS against HSE06": {"on_each_member's_sign": {"agree": 2, "disagree": 0}, "on_each_pair's_order": {"agree": 1, "disagree": 0}, "mean_difference": -0.03, "mean_absolute_difference_as_percent_of_the_mean_size": 1.7, "mean_absolute_difference_in_changes_between_members_as_percent_of_their_mean_size": 4.3}, "r²SCAN against HSE06": {"on_each_member's_sign": {"agree": 2, "disagree": 0}, "on_each_pair's_order": {"agree": 1, "disagree": 0}, "mean_difference": -0.075, "mean_absolute_difference_as_percent_of_the_mean_size": 2.4, "mean_absolute_difference_in_changes_between_members_as_percent_of_their_mean_size": 6.1}}}, {"quantity": "the energy that passivation takes up, in eV, with atoms exchanged with their elements and the Fermi level at mid-gap in GaN", "methods_and_checks": ["Plane-wave PAW DFT, with waves that fade out about a cutoff of 510 eV and end at 561, the one k-point (¼, ¼, ¼) and 0.01 eV of Gaussian smearing. The meta-GGA r²SCAN and the screened hybrid HSE06 each relaxed all the atoms, at a fixed lattice. The learned potential PET-MAD proposed the forms. Each defect is in its lowest held charge, and a group such as OH is whole unless a note says otherwise. A layer's band edges are calculated apart, in the same functional on a k-mesh, and lined up by the potential at its inner atoms. They are the bulk material's, and lack a thin layer's confinement, though a monolayer's are those of the lone sheet. A crystal's have r²SCAN's shift from spin–orbit coupling, which nothing else has, and a glass's lie in the tails of its bands. Against 10 measured activation energies of H₂'s reaction with dangling bonds and of the H's loss, with zero-point terms, HSE06 was 0.35 eV off on average (16% of their size). That missed our marks, but beat predicting no change between like cases. The others' mean misses were: HISS 0.36 eV (17%), r²SCAN 0.39 eV (18%). At the Si and Ge of a channel, its barriers counted from H₂ in the gas were on average 0.33 eV too low (21%), and its energies to free an H atom 0.48 eV too high (18%). Some of the measured barriers count from H₂ dissolved in the oxide, which could move that first error by 0.1 eV (6%) either way. Those are all in Si, SiGe, SiC or SiO₂, and no other material's, passivant's or step's energy was checked. r²SCAN's anharmonic X–H stretches were on average 2.6% from 12 measured ones, some of them on free surfaces. That failed our check, as it did no better between like cases than predicting no change. Against 10 measured levels of dangling bonds at Si and SiC under SiO₂, HSE06 was 0.58 eV off on average (28% of the gap). That failed our check, as it did no better between like cases than predicting no change. On Si its +1/0 levels were on average 0.31 eV too low (28%), and its 0/−1 levels 0.13 eV too high (12%). On SiC those of a C adatom over a second-layer C, which may not be the measured centre, were 2.01 eV too high (62%). On the hollow site, which was tried afterwards, its +1/0 level was 0.43 eV too low (13%), and its 0/−1 level 0.92 eV too high (28%). Against 46 measured levels of main-group defects in bulk crystals, placed in the middle of such stacks' channels, HSE06 gave a value for 43, and was 0.13 eV off on average (7% of the gap). That missed our marks, but beat predicting no change between like cases. Against 24 measured levels of transition metals placed likewise, HSE06 was 0.18 eV off on average (13% of the gap). That passed our check. Against 9 measured levels in insulators, which are less surely assigned, HSE06 gave a value for 7, and was 0.54 eV off on average (8% of the insulator's calculated gap), mostly too low. That missed our marks, but beat predicting no change between like cases. Against 36 measured valence offsets at insulators, HSE06 was 0.73 eV off on average (36% of their size), mostly too low. That missed our marks, but beat predicting no change between like cases. HSE06's isotropic hyperfine couplings were a median of 22% from 9 measured ones. That missed our marks, but beat predicting no change between like cases. For SiO₂ on the polar faces of GaN, the HSE06 barrier for holes from GaN into amorphous SiO₂, at its (0001) face, is 1.16 eV (53%) under the median of 4 laboratories' measurements, which span 1.4 eV. For SiO₂ on the polar faces of GaN, the HSE06 barrier for holes from GaN into amorphous SiO₂, at its (000-1) face, is 1.60 eV (60%) under the median of 2 laboratories' measurements, which span 1.1 eV. For SiO₂ on the polar faces of GaN, the HSE06 barrier for electrons from GaN into amorphous SiO₂, at its (0001) face, is 0.31 eV (11%) over one laboratory's measurement. For SiO₂ on the polar faces of GaN, the HSE06 barrier for electrons from GaN into amorphous SiO₂, at its (000-1) face, is 1.10 eV (52%) over one laboratory's measurement."], "members": [{"member": "F", "note": "The stack was built round an H atom at this site, so a larger passivant may have less room than one that was there as the insulator grew. In HSE06's charge −1 the passivant has left the defect's own atoms, and bonds to Ga18 and Si209. In HSE06's charge −2 the passivant has left the defect's own atoms, and bonds to Si209. With the passivant: In HSE06's charge −1 and −2 every held start rebonded, so that the defect left the site at which it was made, or spread into the glass. A level to a charge that stayed includes that rearrangement, which needn't be undone when the carrier returns.", "HSE06": -1.45, "HISS": -1.48, "r²SCAN": -1.38}, {"member": "H", "HSE06": -2.73, "HISS": -2.77, "r²SCAN": -2.51}], "agreement": {"margin": 0.05, "all methods": {"on_each_member's_sign": {"agree": 2, "disagree": 0}, "on_each_pair's_order": {"agree": 1, "disagree": 0}}, "HISS against HSE06": {"on_each_member's_sign": {"agree": 2, "disagree": 0}, "on_each_pair's_order": {"agree": 1, "disagree": 0}, "mean_difference": -0.035, "mean_absolute_difference_as_percent_of_the_mean_size": 1.7, "mean_absolute_difference_in_changes_between_members_as_percent_of_their_mean_size": 0.8}, "r²SCAN against HSE06": {"on_each_member's_sign": {"agree": 2, "disagree": 0}, "on_each_pair's_order": {"agree": 1, "disagree": 0}, "mean_difference": 0.145, "mean_absolute_difference_as_percent_of_the_mean_size": 6.9, "mean_absolute_difference_in_changes_between_members_as_percent_of_their_mean_size": 11.7}}}]}